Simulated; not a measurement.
{"formula": "Sc12C5N", "space_group": "C2/m", "property": "magnetic ground state among collinear orders", "method": {"name": "r²SCAN", "program": "dft", "known_error": "On metals with no moment on V to Ni or in an f shell in our tests, it told rightly whether a magnet has a net moment or is an antiferromagnet in 4 of 7, gave moments to 7 of 18 that have no magnetic order, and made weak magnets' moments several times too large. Its competing phases and elements may have used one too. Put on one zero, their energies agreed within 0.13 meV per atom in nine of ten, but about one magnetic run in fifty ended in another state."}, "notes": ["The moments are spins alone, and a site's is that within a sphere whose radius is about 0.4 of its atom's shortest bond.", "A label such as Sc1 counts that element's sites, in the structure's order.", "The polarisation is averaged over about 0.1 eV."], "caution": "Some of these results are doubtful; see the notes after them.", "structure": {"cell": {"a": 5.738, "b": 9.938, "c": 11.229, "beta": 99.8}, "sites": [["Sc", "4i", 0.1326, 0, 0.3888], ["Sc", "4i", 0.297, 0, 0.8887], ["Sc", "8j", 0.1281, 0.3348, 0.3888], ["Sc", "8j", 0.2041, 0.1663, 0.1112], ["C", "2a", 0, 0, 0], ["C", "4g", 0, 0.3332, 0], ["C", "4h", 0, 0.1667, 0.5], ["N", "2d", 0, 0.5, 0.5]], "relaxed_in": "r²SCAN", "starting_structure": "a calculated one from the Alexandria database"}, "values": {"magnetic_order": "ferrimagnetic", "kind_of_order_is_decided_in_this_method": true, "net_moment_μB_per_formula_unit": 0.49, "magnetisation_T": 0.018, "site_moments_μB": {"Sc1": 0.12, "Sc2": -0.09, "Sc3": 0.12, "Sc4": -0.09, "C1": 0.03, "C2": 0.03, "C3": -0.04}, "spin_polarisation_at_fermi_level_percent": 2, "list_of_orders": [{"order": "weak moments", "energy_meV_per_magnetic_atom": 0}, {"order": "no moments", "energy_meV_per_magnetic_atom": 21}]}, "ground_state": {"method": "r²SCAN", "program": "dft", "energy_above_hull_meV_per_atom": 14}, "notes_on_the_results": {"notes": ["By their coarse meshes of k-points, the list's energies can be several meV off.", "Spins are parallel out to 3.33 Å, and opposed in all of the Sc2–Sc3 pairs at 3.61 Å and in all of the Sc1–Sc4 pairs at 3.61 Å. The pairs that N bridges at over 140° are Sc–N–Sc at 4.52 Å (180°), all parallel. DFT often gives a metal weak moments that the real one lacks, so this one's may not be real.", "This is the lowest state found from seven collinear starts. The list's distances and energies, per Sc, are from rougher runs with fewer k-points, on the structure relaxed from parallel spins. With the two compared states relaxed and with the full k-points, the best other state whose large spins aren't parallel lies 19.6 meV per Sc higher."]}}